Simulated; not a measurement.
{"material": "amorphous Sb₄₈Ge₁₂Te₄₀", "family": "selector and phase-change alloys", "design": {"base": "Sb", "second": "Ge", "second_percent": 12, "third": "Te", "third_percent": 40, "fourth": null, "fourth_percent": 0}, "nominal_atomic_percent": {"Ge": 12.0, "Sb": 48.0, "Te": 40.0}, "method": "One cell of this glass, which learned potentials quenched from the melt and DFT then relaxed. One cell's values scatter about the glass's. The melts were cooled under a load, which was chosen to bring six trial glasses near their measured densities. So fast a quench leaves more disorder than a real glass has, and the composition may really crystallise or unmix. VASP then calculated the cells in r²SCAN+rVV10 at one k-point, without spin. A learned potential proposes how the ions follow a strain or a field, and directions in which it slides are pinned. That can leave one cell's modulus a fifth too high. The moduli are Voigt's averages, an upper bound. Neighbours are counted within 0.4 Å of the sum of their covalent radii but not across four-membered rings, and their means are over the atoms. The mean bond length averages each kind of bond's median. The formation energy is from the elements' crystals and molecules, with no correction. The electrons' responses are plain r²SCAN's. The spectrum is of independent electrons on a finer mesh, with the empty bands raised by HSE06's shift. Tauc's line is fitted where α is 100,000 to 400,000 per cm. The index is at 1550 nm, from that spectrum alone. The index leaves out the defects' absorption, below the Tauc gap or under 0.25 eV in r²SCAN. A nearly gapless cell's index can be a fifth from the others'.", "check_against_measurements": {"summary": "Against measurements on chalcogenide films and glasses, this method's mean error, and its root-mean-square error in a change, were: density 3% low and 4% (32 cases, and 1 with no value); Young's modulus 14% low and 20% (32 cases); index 7% high and 11% (18 cases); dielectric constant κ 4% high and 24% (8 cases, and 2 with no value); Tauc gap 22% low and 29% (27 cases). Over amorphous materials of all sorts, they were 1% high and 2% for 50 bond lengths, and 1% high and 13% for 53 coordination numbers. Between like materials the Tauc gap did no better than predicting no change. There were too few cases to judge dielectric constant κ. No formation energy or thermal conductivity was compared.", "properties": {"density": {"bar": "met", "least_change_taken_as_resolved": "10%"}, "Young's modulus": {"bar": "missed, with an error in a change of 20%, against a bar of 13% and 44% for predicting no change", "least_change_taken_as_resolved": "22%"}, "refractive index": {"bar": "missed, with an error in a change of 11%, against a bar of 3.5% and 22% for predicting no change", "least_change_taken_as_resolved": "13%"}, "mean bond length": {"bar": "missed, with an error in a change of 2.7% among films, against a bar of 2% and 22% for predicting no change", "least_change_taken_as_resolved": "4%"}, "mean coordination number": {"bar": "missed, with an error in a change of 13% (15% among films), against a bar of 10% and 69% for predicting no change", "least_change_taken_as_resolved": "17%"}}, "failed": {"Tauc gap, between like materials": "an error in a change of 29%, against a bar of 9% and 24% for predicting no change"}}, "atoms_in_the_cell": {"Ge": 12, "Sb": 48, "Te": 40}, "density_g_per_cm3": 5.906, "youngs_modulus_gpa": 28.447, "mean_coordination": 2.84, "mean_bond_length_angstrom": 2.828, "formation_energy_ev_per_atom": 0.05, "bulk_modulus_gpa": 21.477, "shear_modulus_gpa": 11.119, "failures": [], "structure_from_the_learned_potential": {"cubic_cell_side_angstrom": 14.77, "positions_angstrom": {"Ge": [[0.349, 11.134, 7.347], [14.452, 3.713, 13.75], [14.696, 6.162, 13.886], [3.495, 8.006, 3.79], [9.618, 2.791, 6.472], [6.473, 10.737, 14.589], [9.755, 11.729, 1.417], [1.353, 1.898, 13.761], [11.869, 12.082, 9.364], [9.742, 11.31, 10.338], [7.597, 3.522, 1.985], [1.488, 6.536, 0.955]], "Sb": [[5.166, 8.654, 1.786], [14.64, 9.703, 13.867], [2.033, 12.817, 12.317], [12.891, 12.796, 3.325], [13.818, 12.324, 11.131], [11.176, 2.449, 4.282], [2.643, 5.448, 7.087], [12.946, 3.592, 11.539], [13.227, 0.424, 10.82], [1.083, 13.623, 1.835], [14.082, 2.721, 7.856], [3.882, 11.411, 8.817], [9.052, 9.978, 14.208], [13.366, 2.913, 1.269], [9.448, 0.138, 3.684], [9.658, 3.72, 13.165], [5.89, 5.161, 0.738], [9.585, 4.736, 3.306], [3.043, 2.355, 1.016], [0.627, 4.638, 2.731], [7.764, 14.321, 9.589], [0.11, 4.784, 9.773], [3.235, 10.38, 11.405], [1.467, 6.807, 11.817], [5.784, 5.649, 8.313], [10.753, 12.915, 5.318], [8.744, 13.096, 12.089], [2.405, 1.613, 11.349], [0.132, 6.827, 6.414], [0.474, 9.44, 11.053], [8.101, 5.631, 10.052], [9.386, 7.754, 1.236], [5.235, 2.848, 13.893], [6.818, 13.232, 3.37], [9.814, 8.853, 11.404], [4.818, 14.152, 9.227], [3.795, 9.974, 5.621], [13.362, 7.039, 8.839], [13.227, 8.701, 4.405], [7.047, 7.802, 11.691], [1.608, 14.537, 5.891], [11.2, 5.929, 7.192], [8.072, 6.121, 13.959], [5.749, 2.259, 5.91], [11.154, 4.615, 0.706], [11.334, 14.633, 8.694], [12.223, 7.024, 14.261], [6.21, 9.646, 9.073]], "Te": [[4.253, 7.294, 10.098], [13.067, 6.343, 2.805], [12.318, 10.321, 2.101], [1.831, 8.974, 7.822], [10.802, 3.222, 8.755], [8.011, 0.65, 6.527], [1.318, 8.684, 2.495], [5.954, 1.826, 3.051], [11.516, 6.115, 11.659], [12.585, 10.467, 7.448], [8.444, 1.846, 0.156], [4.458, 14.443, 12.176], [4.488, 14.202, 5.9], [12.886, 0.076, 6.353], [7.34, 7.595, 3.184], [1.056, 13.168, 8.829], [14.503, 14.667, 14.346], [11.112, 14.091, 1.413], [9.325, 7.713, 8.592], [0.949, 11.775, 4.879], [4.641, 11.21, 2.997], [13.497, 4.286, 5.599], [3.705, 14.401, 1.228], [7.838, 4.634, 5.91], [3.65, 5.461, 4.434], [3.4, 7.212, 13.998], [8.3, 11.553, 8.168], [6.134, 8.55, 6.455], [5.285, 2.822, 9.067], [3.457, 4.103, 12.086], [2.152, 11.256, 14.686], [6.225, 11.461, 12.036], [0.686, 1.131, 3.558], [8.76, 11.12, 3.846], [7.263, 2.181, 10.898], [7.366, 13.204, 0.582], [10.622, 8.125, 5.247], [2.163, 2.601, 7.17], [10.912, 0.512, 12.395], [12.472, 11.446, 13.492]]}}, "structure_relaxed_by_dft": {"cubic_cell_side_angstrom": 14.923, "positions_angstrom": {"Ge": [[0.349, 11.316, 7.467], [14.622, 3.846, 13.828], [14.867, 6.303, 14.075], [3.582, 8.094, 3.846], [9.741, 2.736, 6.528], [6.382, 10.831, 14.694], [9.585, 12.036, 1.271], [1.392, 2.048, 13.856], [11.958, 12.161, 9.483], [9.793, 11.419, 10.435], [7.756, 3.594, 1.98], [1.478, 6.64, 1.031]], "Sb": [[5.227, 8.848, 1.813], [14.898, 9.926, 14.158], [2.008, 12.964, 12.321], [12.958, 12.765, 3.368], [13.873, 12.473, 11.318], [11.286, 2.389, 4.313], [2.848, 5.434, 6.998], [13.085, 3.695, 11.634], [13.22, 0.411, 10.944], [0.95, 13.843, 1.774], [14.12, 2.775, 7.943], [4.061, 11.503, 8.872], [9.025, 10.101, 14.361], [13.582, 2.972, 1.206], [9.483, 0.127, 3.683], [9.949, 3.556, 13.241], [5.991, 5.214, 0.754], [9.729, 4.77, 3.364], [2.931, 2.535, 1.078], [0.672, 4.636, 2.756], [7.788, 14.587, 9.759], [0.175, 4.75, 9.839], [3.283, 10.531, 11.499], [1.558, 6.92, 12.011], [5.892, 5.657, 8.39], [10.835, 13.073, 5.361], [8.719, 13.21, 12.164], [2.527, 1.739, 11.463], [0.302, 6.89, 6.466], [0.52, 9.551, 11.327], [8.166, 5.703, 10.185], [9.442, 7.805, 1.125], [5.243, 2.836, 14.2], [6.784, 13.197, 3.415], [9.845, 8.939, 11.53], [4.832, 14.288, 9.362], [3.881, 9.997, 5.798], [13.674, 7.079, 8.897], [13.478, 8.721, 4.459], [7.099, 7.804, 11.918], [1.671, 14.692, 5.911], [11.405, 5.975, 7.344], [8.179, 6.052, 14.029], [5.86, 2.21, 5.834], [11.314, 4.619, 0.678], [11.32, 14.72, 8.835], [12.362, 7.096, 14.432], [6.381, 9.765, 9.103]], "Te": [[4.188, 7.272, 9.968], [13.259, 6.389, 2.8], [12.322, 10.241, 2.242], [1.802, 9.1, 7.933], [10.886, 3.065, 8.862], [8.126, 0.594, 6.51], [1.357, 8.796, 2.573], [6.105, 1.84, 3.018], [11.708, 6.232, 11.801], [12.741, 10.607, 7.49], [8.747, 1.855, 0.26], [4.444, 14.606, 12.285], [4.566, 14.364, 5.888], [12.838, 0.017, 6.457], [7.436, 7.653, 3.105], [0.955, 13.367, 8.97], [14.667, 0.056, 14.384], [11.261, 14.16, 1.481], [9.462, 7.768, 8.77], [1.05, 11.956, 5.013], [4.517, 11.365, 3.083], [13.544, 4.371, 5.701], [3.586, 14.721, 1.315], [8.017, 4.628, 5.903], [3.781, 5.484, 4.312], [3.41, 7.366, 14.207], [8.319, 11.773, 8.261], [6.315, 8.692, 6.445], [5.442, 2.844, 9.146], [3.703, 4.159, 12.277], [2.284, 11.524, 14.794], [6.313, 11.514, 12.088], [0.529, 1.1, 3.658], [8.861, 11.197, 3.668], [7.144, 2.149, 11.245], [7.252, 13.351, 0.59], [10.885, 8.059, 5.416], [2.072, 2.697, 7.166], [10.914, 0.538, 12.549], [12.707, 11.669, 13.839]]}}, "run_times": ["melt and quench on a learned NEP in LAMMPS, and an anneal on PET-MAD-S 1.6, 6 runs (100 atoms): 677 to 1,207 s each on 4 vCPUs (AMD EPYC, Intel Xeon).", "r²SCAN+rVV10 relaxation in VASP, 5 runs (100 atoms): 990 to 1,362 s each on 16 vCPUs (AMD EPYC, Intel Xeon).", "a step, with no result, 3 runs: 67 to 132 s each on 16 vCPUs (AMD EPYC, Intel Xeon).", "r²SCAN+rVV10 elastic constants in VASP, 5 runs (100 atoms): 898 to 1,556 s each on 16 vCPUs (AMD EPYC, Intel Xeon).", "HSE06 levels in VASP, 3 runs (100 atoms): 210 to 252 s each on 16 vCPUs (AMD EPYC, Intel Xeon).", "r²SCAN optical spectrum in VASP, 3 runs (100 atoms): 427 to 770 s each on 16 vCPUs (AMD EPYC)."]}